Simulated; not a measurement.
{"formula": "Y3ZrP4", "space_group": "Cmmm", "property": "optical response and colour of a metal", "method": {"name": "r²SCAN", "program": "dft", "known_error": "In our tests on 21 metals, its reflectance near 633 nm missed the measured one by 4 percentage points in the median, but by 19 to 28 in copper, TiN and AuAl₂, and in an earlier test by 38 in VN."}, "notes": ["The spectrum is that of independent particles, without local fields or spin–orbit coupling. The free electrons' damping isn't calculated, but taken as 0.1 eV. The transitions between bands are smeared by 0.1 eV, and their lifetimes, which would smooth peaks and dips, are left out.", "A reflectance is a flat surface's at normal incidence, and the colour is that of its mirror reflection in daylight. They and ε are means over polarisations. The film is free-standing and has that mean ε, and the sunlight is AM1.5G. The sphere is far smaller than the wavelength, and a value for a range is a mean over photon energy.", "The lowest plasmon is taken as the first energy at which ε₁ rises through zero with an ε₂ under 2, or under 5 if that zero is sharp. The strongest peak of energy loss can lie far higher."], "structure": {"cell": {"a": 7.9, "b": 11.123, "c": 3.928}, "sites": [["Y", "2a", 0, 0, 0], ["Y", "4f", 0.25, 0.25, 0.5], ["Zr", "2b", 0.5, 0, 0], ["P", "4h", 0.2612, 0, 0.5], ["P", "4i", 0, 0.2562, 0]], "relaxed_in": "r²SCAN", "starting_structure": "a calculated one from the Alexandria database"}, "values": {"unscreened_plasma_energy_of_free_electrons_eV": 4.04, "least_unscreened_plasma_energy_over_polarisations_eV": 3.97, "polarisation_of_plasmon_and_onset": "none, as they are those of the mean ε", "lowest_plasmon_eV": 1.02, "interband_onset_eV": null, "width_of_clear_window_above_plasmon_eV": 0.0, "reflectance_percent": {"450 nm": 39, "550 nm": 38, "633 nm": 35, "650 nm": 34}, "permittivity_at_633_nm": {"ε1": 9.6, "ε2": 8.4}, "interband_ε2": {"0.5 eV": 1.2, "0.75 eV": 1.7, "1 eV": 2.0, "1.25 eV": 5.0, "1.5 eV": 6.2, "2 eV": 8.5, "3 eV": 11, "5 eV": 9.2}, "colour_CIELAB": {"L*": 68, "a*": -2, "b*": -2, "C*": 3}, "sunlight_absorbed_by_an_opaque_piece_percent": 61, "daylight_through_a_10_nm_film_percent": 37, "width_of_hyperbolic_range_eV": 0.0, "absorption_of_a_small_sphere_in_water_um2_per_um3": {"400 to 700 nm": 12, "700 to 1350 nm": 9.5}, "mean_interband_ε2_from_800_to_2500_nm": 3.3}, "ground_state": {"method": "r²SCAN", "program": "dft", "energy_above_hull_meV_per_atom": 12, "magnetic_order": "none"}, "notes_on_the_results": {"notes": ["The free electrons' plasma energy is 4.04 eV (4.0 along a, 4.1 along b and 4.1 along c). With the transitions between bands, the lowest plasmon lies at 1.02 eV, where the mean ε₁ rises through zero and ε₂, with the free electrons' part, is 3.7. With such a loss a zero counts only if its width is under a fifth of its energy, and this one's width is 0.20 eV, which depends on the assumed damping. By axis, the lowest plasmons are: 1.00 eV along a, none under 8 eV (a zero at 1.03 eV is too damped) along b and 1.03 eV along c.", "Up to 8 eV, the mean ε₂ of the transitions between bands has local peaks of 11 at 2.8 eV and 9.7 at 4.4 eV. It is already over 1 at 0.3 eV, the lowest energy that is looked at, so no onset is given. It is over 1 at the plasmon, so no clear window, in which it would stay under 1, opens there.", "Between 0.5 and 5 eV, a small sphere of it in water absorbs with its most prominent peak at 0.94 eV, where its cross-section for each volume is 29 μm² per μm³ and ε is −3.9 + 2.9i for the polarisation that absorbs most. By 5 eV that cross-section has risen further, to 45. The sphere's plasmon needs ε₁ near −3.5 and a small ε₂.", "From 5.96 eV to 6.43 eV, ε₁ is negative for one polarisation and positive for another, and that is the widest of several such stretches. But to count as hyperbolic it has to be larger in size than ε₂ in both, and no such range is 0.05 eV wide. Within that stretch it comes nearest at 6.16 eV, where ε is 0.95 + 8.0i along a, 0.59 + 7.2i along b and −0.51 + 7.5i along c."]}, "run_times": {"this_property": ["r²SCAN single point with independent-particle optics (8 atoms, 336 k-points, 84-point k-mesh for the optics, 104 bands, k·p interpolation between the k-points): 54 s on 4 vCPUs (AMD EPYC)."]}}